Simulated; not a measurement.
{"formula": "LiFeGaF6", "space_group": "P4_2nm", "property": "relaxed structure and formation energy", "method": {"name": "r²SCAN+U (U = 2.5 eV on Fe)", "program": "dft", "known_error": "On oxides and halides with a U in our tests, it missed measured formation enthalpies by 0.03 eV per atom and volumes by 1% on average. Its competing phases and elements may have used any of our builds. Put on one zero, their energies agreed within 0.13 meV per atom in nine of ten, but about one magnetic run in fifty ended in another state."}, "notes": ["A learned potential took the relaxation's first steps, and DFT finished it. No distortion of lower symmetry was looked for, except any that an order of spins or orbitals brings, so the crystal may be unstable against one.", "The hull is built from a list of measured and predicted phases of these elements, in the same method. Most of those were relaxed by a learned potential and then loosely by DFT, which in a few left the potential's cell as it was.", "The energies of the metals with a U, and of O₂, F₂ and Cl₂, each have a shift that is fitted to measured formation enthalpies.", "In our tests on fluorides of Cr and Co, the method favoured the metal's higher valence by about 0.2 eV per metal atom, which bears on the energy above the hull.", "A label such as F1 counts that element's sites, in the structure's order.", "The formation energy is relative to bcc Li, Fe's fitted energy, α-Ga and F₂'s fitted energy.", "Our list of phases has no other structure of this formula, so none was compared.", "Its gap is called direct or indirect in the zone of the magnetic cell, which is twice as large as the crystal's primitive cell and folds its bands.", "In our tests on five chlorides and bromides, the gap in r²SCAN with a U was up to 1.5 eV too narrow. We have tested no fluoride, whose gap may be several eV too narrow.", "r²SCAN+U can choose the wrong magnetic order, or give one to a crystal that really has none."], "caution": "Some of these results are doubtful; see the notes after them.", "structure": {"cell": {"a": 4.63, "c": 9.223}, "sites": [["Li", "2a", 0, 0, 0], ["Fe", "2a", 0, 0, 0.3293], ["Ga", "2a", 0, 0, 0.6626], ["F", "4c", 0.1915, 0.1915, 0.8191], ["F", "4c", 0.1954, 0.1954, 0.5103], ["F", "4c", 0.2122, 0.2122, 0.1596]], "relaxed_in": "r²SCAN+U (U = 2.5 eV on Fe)", "before_relaxation": {"source": "a calculated one from the Alexandria database", "space_group": "P4_2nm", "cell": {"a": 4.716, "c": 9.351}, "sites": [["Li", "2a", 0, 0, 0], ["Fe", "2a", 0, 0, 0.3296], ["Ga", "2a", 0, 0, 0.6634], ["F", "4c", 0.1917, 0.1917, 0.8199], ["F", "4c", 0.1937, 0.1937, 0.5101], ["F", "4c", 0.2123, 0.2123, 0.1618]]}}, "values": {"formation_energy_eV_per_atom": -2.874, "energy_above_hull_meV_per_atom": 0, "band_gap_eV": 3.22, "gap_is_direct": true, "least_direct_gap_eV": 3.22, "density_g_per_cm3": 4.14, "volume_Å3_per_atom": 10.98, "magnetic_order": "antiferromagnetic", "kind_of_order_is_decided_in_this_method": false, "net_moment_μB_per_formula_unit": 0.0, "dimensions_of_bonding": 3, "is_polar": true, "nearest_neighbours_Å": {"Ga–F": 1.88, "Li–F": 2.0, "Fe–F": 2.02}, "neighbours": {"Li": "6 F (2 at 2.00, 2 at 2.02 and 2 at 2.09 Å) [LiF₆ octahedron, angles 74 to 100°]", "Fe": "6 F (2 at 2.02, 2 at 2.09 and 2 at 2.10 Å) [FeF₆ octahedron, angles 75 to 101°]", "Ga": "6 F (2 at 1.88, 2 at 1.90 and 2 at 1.91 Å) [GaF₆ octahedron, angles 82 to 97°]", "F1": "1 Ga at 1.91 Å, 1 Fe at 2.02 Å and 1 Li at 2.09 Å", "F2": "1 Ga at 1.90 Å, 1 Li at 2.00 Å and 1 Fe at 2.10 Å", "F3": "1 Ga at 1.88 Å, 1 Li at 2.02 Å and 1 Fe at 2.09 Å"}, "shortest_distances_of_other_pairs_Å": {"Li–Fe": 3.04, "Fe–Ga": 3.07, "Li–Ga": 3.11}, "lowest_mixture_of_other_formulas": [{"formula": "LiGaF4", "space_group": "P2_1/c", "share_of_atoms": 0.667, "formation_energy_eV_per_atom": -3.027, "structure_is_by_analogy": true}, {"formula": "FeF2", "space_group": "P4_2/mnm", "share_of_atoms": 0.333, "formation_energy_eV_per_atom": -2.537, "structure_is_from": "the Materials Project"}], "energy_above_that_mixture_meV_per_atom": -10}, "notes_on_the_results": {"notes": ["The lowest orders that were compared lie within 1 meV per magnetic atom of each other, so in this method the crystal would order only below about 10 K, if at all, unless other pairs of spins couple more strongly.", "Through its 6 F, Li shares edges with 1 Fe and 1 Ga, and corners with 4 Fe and 4 Ga. Through its 6 F, Fe shares edges with 1 Li and 1 Ga, and corners with 4 Li and 4 Ga. Through its 6 F, Ga shares edges with 1 Li and 1 Fe, and corners with 4 Li and 4 Fe.", "The relaxed crystal is itself among the listed phases, one from Alexandria.", "The magnetic order is undecided, since the lowest states are too close to rank with confidence.", "The gap depends on the order: in r²SCAN+U and on the same k-points, another state, with a net moment of 4.0 μB per formula unit, has a gap that is 0.17 eV narrower.", "Occupations of the d shells' natural orbitals, out of 1 for each spin, with U = 2.5 eV on Fe: Fe, majority 1.00 × 4, 0.99 and minority 0.99, 0.09, 0.06, 0.03, 0.02.", "The electrons with a U may settle in several states, and this is the lowest that a search found in this cell."]}, "run_times": {"relaxation_and_ground_state": ["The learned potential PET-OMat, first guess at the structure, which DFT may not use (18 atoms): 10 s on 4 vCPUs (AMD EPYC).", "r²SCAN+U single point, 16 runs: from 6 s (18 atoms, 36 k-points, light settings) to 65 s (18 atoms, 192 k-points, spin-polarised) on 4 vCPUs, summing to 5.1 min.", "r²SCAN+U single point, 4 runs (spin-polarised): from 7 s (36 atoms, 32 k-points, light settings) to 24 s (36 atoms, 96 k-points) on 16 vCPUs (AMD EPYC), summing to 68 s.", "r²SCAN+U search for the lowest filling of the orbitals, 2 runs (spin-polarised, light settings): 24 s (36 atoms, 8 k-points) and 34 s (18 atoms, 18 k-points) on 4 vCPUs.", "r²SCAN+U relaxation (18 atoms, 75 k-points, spin-polarised, 6 steps): 9 s on 16 vCPUs (AMD EPYC).", "r²SCAN+U single point with band energies, 2 runs (36 atoms, 96 k-points, spin-polarised): 43 s (bands at 11 k-points) and 79 s (bands at 70 k-points) on 16 vCPUs (AMD EPYC).", "Together these used 78 vCPU-minutes."]}}